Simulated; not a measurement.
{"material": "amorphous SiO₂/largely crystalline HfO₂ with an oxide layer of 50% Al and 50% Ra", "family": "dipole layers between amorphous silica and largely crystalline hafnia", "design": {"dopant": "Ra", "codopant": "Al", "share": 50}, "added_cations_1e14_per_cm2": {"Al": 3.63, "Ra": 3.63}, "method": "Learned potentials made this structure. NEP89 quenched the two films, and PET-MAD relaxed them, and then, with every mass set to 25 u, melted the middle of the stack at 5000 K, held it at 3200 K for 4.5 ps, cooled it to 1400 K in 9 ps and then to 100 K, and relaxed it. r²SCAN at 500 eV (PAW, Γ point, dipole correction) then relaxed it for up to 12 steps, towards 0.12 eV/Å. Atoms tagged 0 stayed where the potentials put them, and those tagged 2 moved as one body. The undoped stacks' and crystalline oxides' values were calculated beforehand in the DFT code, with the same PAW files. A threshold shift is the vacuum step of a blank, which is the same stack with a layer of HfO₂, less this stack's.", "check_against_measurements": "This method missed its check: for six elements, differences between mean shifts were 0.32 V off, where 0.25 was allowed and predicting no change gives 0.44. That supports a large change's direction, and not its size. The other quantities are unchecked. Measured with Al alone, in other stacks: +40 mV for each 10¹⁴/cm² (Suarez-Segovia et al., IEEE Electron Device Letters), and +0.12 V for 0.56 nm of its oxide (Zheng et al., IEEE Transactions on Electron Devices, 2022). No measured shift was compared for Ra.", "limits": "There is no silicon channel, gate metal or fixed charge, and the layer was put at the interface by hand. The potentials have no explicit long-range electrostatics. PET-MAD's energies favour large dipoles more than r²SCAN's do, so it probably exaggerates differences between layers. The slab's free faces can set its gap. The melt's height is fixed by an assumed volume for each oxide, which the added thickness mostly repeats.", "note": "This is one small glass. Its step scatters from glass to glass by 0.6 to 1.2 V, depending on the layer, so only the mean of many is a prediction. A state's shares are as the DFT code divides it among the atoms, and another division would give other shares.", "zero_of_the_shifts": "The blank only adds HfO₂ to HfO₂, which should shift nothing, yet its vacuum step lies 0.26 ± 0.05 V from that of the stack with no layer, for an unknown cause. So the zero of these shifts is unsure by about that much, and those from the blank were mostly more negative than the measured ones.", "threshold_shift_of_all_cells_V": {"mean": -0.494, "standard_error": 0.077, "cells": 127, "mean_from_the_stack_with_no_layer": -0.227}, "r2SCAN": {"vacuum_step_hafnia_less_silica_eV": -0.348, "slab_gap_eV": 3.718, "highest_filled_state_shares": {"Si": 0.0, "O": 0.93, "Hf": 0.03, "Al": 0.0, "Ra": 0.03}, "lowest_empty_state_shares": {"Si": 0.08, "O": 0.63, "Hf": 0.06, "Al": 0.05, "Ra": 0.18}, "threshold_shift_V": -1.057, "largest_force_left_eV_per_angstrom": 0.1, "dopants": {"Al": {"effective_coordination_number": 3.87, "oxygen_bond_angstrom": 1.761, "share_of_its_oxygens_on_Si": 0.47, "share_of_its_oxygens_on_Hf": 0.4}, "Ra": {"effective_coordination_number": 3.99, "oxygen_bond_angstrom": 2.699, "share_of_its_oxygens_on_Si": 0.4, "share_of_its_oxygens_on_Hf": 0.47}}, "Si_O_Si_bridges": 44, "oxygens_on_one_Si": 8, "O_O_bonds": 0}, "structure_from_the_learned_potentials": {"cell_angstrom": [10.5, 10.5, 29.0], "elements": "Si O Si O O Si Si O Si O O O O Si O Si O O O O Si O Si O O Si Si Si O O O O Si O O Si O O O Si O O O Si O Si O O O O O O O Si Si O O O O O O O Si Si Si O Si O O Si O O O Hf O O O Hf Hf O Hf O O O O O O O O O O Hf O O O Hf O O O Hf O O O O O Hf O O O Hf O Hf O Hf Hf O Hf O O O O O Hf Hf O Hf Hf O O O Hf O Hf Hf O O Hf O O O Hf O Hf Hf O Al Ra Ra O O O Al O O Al O O O Al Ra O Ra", "tags": "000011000110111111111010000111101010110101001101010011001110000000001100122111212212122122211111112122112221221221221211122211112212211221222111111111111111111111", "positions_angstrom": [[4.75, 7.036, 8.552], [2.42, 5.132, 5.806], [0.911, 1.338, 6.071], [9.968, 1.146, 5.302], [8.05, 9.184, 10.689], [7.406, 5.729, 9.205], [4.015, 5.354, 6.184], [6.361, 6.863, 8.762], [9.177, 10.267, 5.735], [10.26, 8.328, 9.663], [3.992, 9.867, 11.047], [8.077, 5.046, 7.905], [2.365, 3.881, 12.434], [3.658, 0.912, 10.564], [6.725, 4.747, 10.325], [9.018, 7.923, 10.581], [3.184, 4.37, 10.024], [9.799, 7.525, 12.03], [4.344, 0.99, 9.11], [2.192, 8.747, 9.296], [1.755, 4.675, 9.317], [4.184, 5.686, 7.793], [3.195, 8.522, 10.546], [8.884, 2.545, 8.017], [4.571, 6.675, 5.396], [6.017, 2.934, 6.159], [1.333, 4.062, 6.4], [8.135, 0.358, 10.646], [2.357, 8.032, 11.843], [6.525, 6.626, 12.414], [2.038, 1.047, 10.819], [9.097, 10.41, 7.375], [0.799, 3.846, 12.003], [2.568, 8.235, 5.415], [4.234, 2.225, 11.386], [8.727, 3.839, 7.043], [0.406, 10.145, 12.516], [6.91, 0.959, 9.737], [7.56, 3.459, 5.954], [10.026, 6.461, 13.387], [10.188, 4.301, 6.406], [7.126, 4.356, 13.081], [1.618, 2.688, 5.565], [0.97, 7.788, 8.768], [1.359, 6.235, 9.049], [1.342, 0.987, 12.331], [4.386, 8.223, 7.492], [0.304, 2.339, 12.416], [6.209, 0.022, 7.411], [9.515, 0.756, 9.816], [0.701, 8.116, 7.233], [10.209, 9.089, 5.214], [0.65, 4.129, 10.411], [3.654, 3.75, 11.44], [6.171, 10.5, 5.781], [0.667, 1.459, 7.671], [8.525, 6.505, 10.067], [4.761, 4.686, 12.092], [4.201, 7.353, 10.043], [5.818, 1.536, 5.319], [7.659, 10.104, 5.205], [1.819, 3.884, 7.921], [4.148, 8.184, 5.869], [5.887, 1.155, 8.52], [1.2, 8.951, 5.929], [4.926, 4.071, 5.766], [9.696, 1.158, 8.261], [5.078, 9.391, 5.279], [10.49, 4.988, 12.85], [6.307, 5.107, 11.861], [1.77, 10.483, 5.941], [5.759, 2.565, 7.729], [1.597, 6.022, 18.178], [4.326, 2.548, 23.371], [0.326, 9.552, 21.782], [9.076, 9.562, 18.15], [3.877, 7.27, 16.814], [5.254, 9.62, 19.641], [6.992, 7.798, 22.268], [1.469, 7.787, 20.141], [4.328, 6.047, 23.37], [3.183, 0.799, 23.793], [9.425, 0.856, 19.836], [5.625, 7.797, 23.74], [9.42, 4.335, 19.921], [0.328, 6.05, 21.782], [5.576, 9.551, 21.784], [5.774, 6.036, 15.078], [0.373, 4.298, 23.737], [8.102, 2.548, 21.979], [8.104, 6.049, 21.977], [2.649, 4.157, 18.295], [9.462, 7.747, 19.814], [8.958, 6.013, 18.043], [3.758, 4.58, 16.673], [5.381, 6.053, 19.758], [9.125, 2.675, 18.032], [1.416, 0.761, 20.061], [8.432, 4.299, 23.79], [0.114, 6.057, 19.65], [5.573, 2.55, 21.784], [3.184, 7.799, 23.792], [6.72, 7.787, 19.93], [4.183, 0.808, 19.989], [0.323, 2.547, 21.78], [9.578, 2.547, 23.367], [3.182, 4.299, 23.795], [6.225, 5.791, 17.907], [5.624, 4.297, 23.74], [9.58, 9.548, 23.371], [6.615, 2.626, 18.134], [9.577, 6.047, 23.368], [0.376, 0.8, 23.739], [7.954, 4.277, 18.52], [1.741, 4.299, 22.267], [2.854, 9.549, 21.98], [2.651, 0.786, 18.374], [5.576, 6.048, 21.783], [6.707, 0.839, 20.1], [1.24, 9.335, 18.085], [1.452, 4.282, 20.126], [8.434, 0.8, 23.795], [4.328, 9.549, 23.369], [6.991, 0.799, 22.269], [2.403, 0.981, 13.498], [10.495, 9.522, 19.703], [7.985, 7.818, 18.237], [6.473, 9.869, 18.033], [2.851, 2.549, 21.982], [2.855, 6.048, 21.98], [5.266, 2.509, 19.646], [5.624, 0.8, 23.742], [1.74, 0.798, 22.265], [2.687, 7.864, 18.357], [4.172, 4.435, 19.631], [8.103, 9.549, 21.986], [1.743, 7.798, 22.266], [3.873, 2.394, 18.116], [8.434, 7.796, 23.794], [0.375, 7.8, 23.738], [6.99, 4.298, 22.266], [6.726, 4.35, 20.141], [7.97, 0.934, 18.384], [0.053, 2.584, 19.661], [4.166, 7.639, 19.73], [0.826, 8.48, 12.493], [4.074, 2.04, 15.224], [0.189, 10.006, 15.814], [3.791, 9.604, 18.219], [0.686, 7.456, 13.96], [7.522, 8.218, 16.325], [4.934, 5.87, 16.586], [2.346, 0.671, 16.412], [1.339, 2.612, 18.112], [7.09, 5.976, 13.999], [5.552, 10.243, 15.137], [8.027, 0.658, 16.269], [8.045, 0.915, 12.106], [6.816, 9.831, 16.233], [4.254, 8.308, 14.294], [8.761, 6.315, 14.308], [8.289, 2.243, 14.056]]}, "structure_after_r2SCAN": {"cell_angstrom": [10.5, 10.5, 29.0], "elements": "Si O Si O O Si Si O Si O O O O Si O Si O O O O Si O Si O O Si Si Si O O O O Si O O Si O O O Si O O O Si O Si O O O O O O O Si Si O O O O O O O Si Si Si O Si O O Si O O O Hf O O O Hf Hf O Hf O O O O O O O O O O Hf O O O Hf O O O Hf O O O O O Hf O O O Hf O Hf O Hf Hf O Hf O O O O O Hf Hf O Hf Hf O O O Hf O Hf Hf O O Hf O O O Hf O Hf Hf O Al Ra Ra O O O Al O O Al O O O Al Ra O Ra", "tags": "000011000110111111111010000111101010110101001101010011001110000000001100122111212212122122211111112122112221221221221211122211112212211221222111111111111111111111", "positions_angstrom": [[4.75, 7.036, 8.552], [2.42, 5.132, 5.806], [0.911, 1.338, 6.071], [9.968, 1.146, 5.302], [8.058, 9.166, 10.657], [7.424, 5.738, 9.204], [4.015, 5.354, 6.184], [6.361, 6.863, 8.762], [9.177, 10.267, 5.735], [10.28, 8.338, 9.668], [4.012, 9.88, 11.012], [8.077, 5.046, 7.905], [2.453, 3.883, 12.419], [3.681, 0.934, 10.55], [6.783, 4.727, 10.309], [9.037, 7.915, 10.586], [3.218, 4.38, 9.99], [9.831, 7.523, 12.022], [4.344, 0.992, 9.082], [2.202, 8.759, 9.256], [1.773, 4.677, 9.321], [4.184, 5.686, 7.793], [3.192, 8.546, 10.518], [8.884, 2.545, 8.017], [4.571, 6.675, 5.396], [6.017, 2.934, 6.159], [1.333, 4.062, 6.4], [8.142, 0.338, 10.635], [2.362, 8.049, 11.803], [6.642, 6.671, 12.301], [2.068, 1.093, 10.785], [9.097, 10.41, 7.375], [0.879, 3.848, 12.023], [2.568, 8.235, 5.415], [4.298, 2.248, 11.341], [8.727, 3.839, 7.043], [0.427, 10.168, 12.455], [6.921, 0.942, 9.713], [7.56, 3.459, 5.954], [10.118, 6.477, 13.391], [10.188, 4.301, 6.406], [7.147, 4.407, 13.088], [1.618, 2.688, 5.565], [0.97, 7.788, 8.768], [1.368, 6.234, 9.032], [1.404, 0.976, 12.315], [4.386, 8.223, 7.492], [0.398, 2.345, 12.454], [6.209, 0.022, 7.411], [9.52, 0.75, 9.806], [0.701, 8.116, 7.233], [10.209, 9.089, 5.214], [0.695, 4.126, 10.428], [3.72, 3.776, 11.402], [6.171, 10.5, 5.781], [0.667, 1.459, 7.671], [8.572, 6.508, 10.02], [4.816, 4.738, 12.028], [4.196, 7.365, 10.029], [5.818, 1.536, 5.319], [7.659, 10.104, 5.205], [1.819, 3.884, 7.921], [4.148, 8.184, 5.869], [5.887, 1.155, 8.52], [1.2, 8.951, 5.929], [4.926, 4.071, 5.766], [9.696, 1.158, 8.261], [5.078, 9.391, 5.279], [10.607, 5.01, 12.861], [6.372, 5.133, 11.839], [1.77, 10.483, 5.941], [5.759, 2.565, 7.729], [1.91, 6.232, 18.158], [4.646, 2.762, 23.334], [0.646, 9.766, 21.746], [9.385, 9.772, 18.165], [4.09, 7.535, 16.725], [5.567, 9.834, 19.611], [7.312, 8.012, 22.232], [1.778, 8.0, 20.119], [4.649, 6.261, 23.333], [3.503, 1.013, 23.756], [9.747, 1.074, 19.816], [5.945, 8.011, 23.704], [9.742, 4.554, 19.906], [0.648, 6.264, 21.746], [5.897, 9.765, 21.748], [5.923, 6.335, 15.001], [0.693, 4.512, 23.701], [8.422, 2.762, 21.943], [8.425, 6.263, 21.941], [2.972, 4.366, 18.257], [9.77, 7.945, 19.776], [9.271, 6.222, 18.001], [4.033, 4.81, 16.626], [5.703, 6.266, 19.72], [9.45, 2.892, 18.034], [1.736, 0.981, 20.023], [8.753, 4.513, 23.754], [0.429, 6.27, 19.618], [5.894, 2.764, 21.747], [3.504, 8.013, 23.755], [7.036, 7.999, 19.915], [4.508, 1.027, 19.969], [0.643, 2.761, 21.743], [9.898, 2.761, 23.331], [3.502, 4.513, 23.759], [6.482, 6.072, 17.837], [5.944, 4.511, 23.703], [9.901, 9.762, 23.334], [6.949, 2.845, 18.124], [9.897, 6.261, 23.331], [0.696, 1.014, 23.703], [8.294, 4.492, 18.5], [2.061, 4.513, 22.23], [3.174, 9.763, 21.944], [2.943, 0.994, 18.307], [5.897, 6.262, 21.746], [7.025, 1.029, 20.058], [1.539, 9.534, 18.061], [1.776, 4.492, 20.099], [8.755, 1.014, 23.758], [4.648, 9.763, 23.333], [7.311, 1.013, 22.233], [2.51, 0.872, 13.433], [10.813, 9.727, 19.67], [8.286, 8.036, 18.2], [6.784, 10.038, 17.992], [3.172, 2.763, 21.945], [3.175, 6.262, 21.944], [5.571, 2.721, 19.596], [5.944, 1.014, 23.705], [2.061, 1.012, 22.229], [2.988, 8.092, 18.322], [4.498, 4.64, 19.59], [8.423, 9.763, 21.95], [2.063, 8.012, 22.23], [4.191, 2.588, 18.059], [8.754, 8.01, 23.758], [0.695, 8.014, 23.702], [7.31, 4.512, 22.23], [7.054, 4.587, 20.104], [8.297, 1.146, 18.361], [0.38, 2.798, 19.629], [4.474, 7.824, 19.675], [0.853, 8.511, 12.48], [4.183, 2.243, 15.106], [0.373, 10.063, 15.779], [4.1, 9.82, 18.221], [0.743, 7.509, 13.949], [7.934, 8.467, 16.272], [5.156, 6.144, 16.533], [2.565, 0.852, 16.384], [1.652, 2.847, 18.077], [7.185, 6.062, 13.914], [5.924, 10.525, 15.075], [8.376, 0.836, 16.275], [8.04, 0.88, 12.09], [7.138, 10.036, 16.199], [4.512, 8.632, 14.186], [8.847, 6.299, 14.291], [8.376, 2.262, 14.033]]}, "run_times": ["melt and quench of 2 cells with the learned potential PET-MAD, 64 runs (162 atoms): 1,942 to 4,843 s each on 4 vCPUs (AMD EPYC, Intel Xeon).", "r²SCAN relaxation, 128 runs (162 atoms): 213 to 3,487 s each on 16 vCPUs (AMD EPYC, Intel Xeon).", "HSE06 single point, 4 runs (162 atoms): 489 to 642 s each on 16 vCPUs (AMD EPYC)."]}